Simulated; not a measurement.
{"series": "Guests making the same hops into vacancies of amorphous Ti₃₈B₂₅N₃₇, in which only the guest changes", "guest": "Na", "host": "amorphous Ti₃₈B₂₅N₃₇", "what": "One Na atom on a site of Ti, hopping into a vacancy of that site's element beside it. A real glass needn't diffuse by vacancies, which can close up, above all when it's warm.", "method": "Plane-wave PAW DFT in our DFT code, in neutral cells at the host's own lattice, with a Gaussian smearing of 0.1 eV and no vibrational terms. r²SCAN relaxed the atoms to about 0.025 eV/Å, and ran climbing-image elastic bands to 0.06, at the one k-point (¼, ¼, ¼) and without the program's default test that a top has only one unstable direction. Its energies are single points with a search for lower electronic states, on a shifted 2×2×2 mesh, with a smooth cutoff centred on 510 eV, and are extrapolated to no smearing. PBEsol and RPBE have the same structures, scaled to the host's volume in that functional, with no relaxation or search of their own, so a very low barrier can come out negative. They start from r²SCAN's state, or for a foreign guest from V to Ni afresh, with a moment on it.", "search": "The learned potential PET-MAD-S 1.6 tried 24 random vacancies, each with up to three of its nearest like atoms. 24 stayed open at both ends of a hop with a barrier, and each took its easiest such hop. r²SCAN ran 12 of them for the host's own atom, and these are among those that it confirmed. So they aren't a fair sample of all its sites, and probably favour that atom over a guest. A guest starts from that atom's band. The potential also relaxed three bowed paths for it, and r²SCAN ran the lowest that went another way, if that was about as low. Other neighbours' hops, and the vacancy's way back round the guest, weren't tried.", "definitions": "The substitution energy is that of exchanging a host atom for the guest, with both elements as reservoirs. It and the binding count from any lower state to which the host relaxed once its atom was put back (host_settled_by_eV). A vacancy's formation energy is against its own element too. The binding is positive where the guest makes the vacancy cheaper to form. The barrier is the path's top over its start. The activation over the host's own atom is the guest's barrier, less that atom's on the same hop and less the binding. An element's reference is its crystal, relaxed in each functional: body-centred cubic Na; hexagonal close-packed Ti. A rate is (kT/h) exp(−barrier/kT), with that prefactor assumed, for a guest that is already at the start. It ignores the hop back, and so is no rate of diffusion. Neighbours lie within 0.45 Å of the sum of the two covalent radii. Charges and volumes are Bader's, and are null where the program warned of unstable basins at or beside the guest, and for Be, whose charges proved erratic. Moments are Hirshfeld's, and in a host that is otherwise no magnet a small one on the cell alone may be an artefact. atoms_near lists those within 3.6 Å of the guest, by their x, y and z from it in Å. band is at the one k-point, and gives each image's distance of the guest from its start in Å, and its energy in eV. Of the other bands, an unfinished one was usually stopped as too high, so its top is no saddle, and one to no well ends under 0.05 eV below its top. band's_warnings are the program's own codes. estimated_change_at_a_relaxed_volume_eV comes from the pressures and the bulk modulus, and isn't included in any value.", "lab_check": "This sort of host hasn't been checked. In metallic glasses, changes between guests in the main method's mean activation over the host's own atom missed those in measured activation energies of diffusion by 105% of their size.", "known_errors": "Sites differ, and one guest's barriers in one host scatter by a median 60% of their mean. A missed path leaves a barrier too high. Twice as many bowed paths from another seed moved 48 barriers by a mean of 0.000 eV (0.0% of their mean size). Going from the one k-point to the mesh moved 1309 barriers of voids and vacancies by a mean of 0.05 eV (5% of their mean size), and a 3×3×3 mesh then moved 16 voids' barriers by a mean of 0.02 eV (1% of their mean size). VASP's r²SCAN, on the same structures, differed from 23 barriers by a mean of 0.005 eV (0.5% of their mean size). The test of a top's order left 13 voids' barriers unchanged, 12 of them in metallic glasses. Three more, in trial cells of nitrides, gave no comparison, as the repeat found a lower start. No larger cell was tried.", "the_host": {"cells": "3 periodic cells with no surface, chosen from four or five for a low energy and no strong Bragg peak, though so small a cell can be partly ordered or demixed. Learned potentials quenched them from the melt (NEP89, under 1 GPa, at about 7 and 8 K/ps; PET-MAD-S 1.6 at about 300 K/ps), with springs to keep hot anions from pairing. The learned PET-MAD-S 1.6 annealed each briefly and kept whichever of 400 or more local disturbances, swaps of unlike atoms among them, lowered it, and r²SCAN relaxed it to about zero stress. Such a glass can still settle further, and a deposited film can be more porous, less pure or crystalline.", "atoms_in_a_cell": {"B": 30, "N": 45, "Ti": 45}, "in_r²SCAN_without_spin": {"density_g_cm3": 4.27, "one_cell's_rough_bulk_modulus_GPa": 180, "states_at_the_Fermi_level_per_eV_and_atom": 0.31, "mean_Bader_charges_e": {"B": 0.27, "N": -1.88, "Ti": 1.7}}}, "over_the_hops": {"on_Ti_sites": {"substitution_energy_eV": {"count": 4, "mean": {"r²SCAN": 2.55, "PBEsol": 2.92, "RPBE": 2.52}, "r²SCAN's_range": [1.67, 3.22], "r²SCAN's_standard_error": 0.37, "methods'_agreement_beyond_0.05_eV": {"on_each_member's_sign": {"agree": 4, "disagree": 0}, "on_each_pair's_order": {"agree": 6, "disagree": 0}}}, "activation_over_the_host's_own_atom_eV": {"count": 1, "mean": {"r²SCAN": -1.52, "PBEsol": -1.48, "RPBE": -1.42}, "methods'_agreement_beyond_0.05_eV": {"on_each_member's_sign": {"agree": 1, "disagree": 0}}}}}, "hops": [{"hop": 1, "cell": 1, "between_sites_of": "Ti", "doubts": ["Some of these results are doubtful; see the notes after them."], "substitution_energy_eV": {"r²SCAN": 3.1, "PBEsol": 3.37, "RPBE": 3.06}, "barrier_of_the_host's_own_atom_eV": {"r²SCAN": 1.59, "PBEsol": 1.57, "RPBE": 1.51}, "vacancy's_formation_energy_with_no_guest_eV": {"PBEsol": 3.95, "RPBE": 3.15}, "in_r²SCAN": {"with_no_vacancy": {"distance_from_the_site_Å": 0.3, "neighbours": {"B": {"count": 2, "shortest_Å": 2.46, "mean_Å": 2.58}, "N": {"count": 4, "shortest_Å": 2.18, "mean_Å": 2.41}, "Ti": {"count": 10, "shortest_Å": 2.84, "mean_Å": 3.19}}, "charge_e": 0.79, "volume_Å³": 7.2, "moment_μB": 0.0, "cell's_moment_μB": 0.3}, "at_the_start": {"neighbours": {"B": {"count": 2, "shortest_Å": 2.47, "mean_Å": 2.5}, "N": {"count": 4, "shortest_Å": 2.21, "mean_Å": 2.41}, "Ti": {"count": 7, "shortest_Å": 2.67, "mean_Å": 3.05}}, "charge_e": 0.79, "volume_Å³": 7.3, "moment_μB": 0.0, "atoms_near": "N -1.49 1.40 0.85; N -1.55 -1.62 0.66; N 1.74 1.55 0.39; B 2.33 0.26 0.76; B 0.08 -0.98 -2.34; Ti 0.08 2.66 -0.25; N -0.89 1.92 -1.72; Ti -0.82 -2.64 -0.81; Ti -2.70 -0.15 1.10; Ti 2.14 -1.74 -1.16; Ti -1.89 0.39 -2.49; Ti 1.64 -1.45 2.33; Ti -2.60 2.43 -0.40"}, "at_the_top": {"neighbours": {"B": {"count": 2, "shortest_Å": 2.48, "mean_Å": 2.49}, "N": {"count": 4, "shortest_Å": 2.2, "mean_Å": 2.41}, "Ti": {"count": 7, "shortest_Å": 2.71, "mean_Å": 3.06}}, "charge_e": 0.8, "volume_Å³": 7.3, "moment_μB": 0.0}, "moving_most_across_the_top": "Ti, 2.7 Å from the guest", "at_the_end": {"neighbours": {"B": {"count": 3, "shortest_Å": 2.44, "mean_Å": 2.64}, "N": {"count": 5, "shortest_Å": 2.3, "mean_Å": 2.32}, "Ti": {"count": 8, "shortest_Å": 2.69, "mean_Å": 3.03}}, "charge_e": 0.82, "volume_Å³": 6.7, "moment_μB": 0.0}, "jump_Å": 2.48, "neighbours_left_behind": 6, "other_atoms_that_moved_over_1_Å": [], "band": [[0.0, 0.0], [0.1, 0.14], [0.5, -0.16], [0.7, -0.98], [1.8, -1.27], [2.3, -1.06], [2.3, -0.35], [2.5, -0.09]], "band's_warnings": ["neb_end_point"], "moved_with_spin": false, "rise_in_the_cell's_pressure_from_start_to_top_GPa": -0.27, "estimated_change_at_a_relaxed_volume_eV": {"barrier": 0.01}}, "notes_on_the_results": {"doubts": ["Between its ends the band dips 1.2 eV below both, so the barrier isn't that of leaving the lowest state on the way."]}}, {"hop": 2, "cell": 2, "between_sites_of": "Ti", "no_barrier": "The guest hardly rests at its start, as its path rises by under 0.05 eV, on the band or in the single points.", "no_binding": "The pair falls from its start with hardly any barrier, so that is no resting place.", "substitution_energy_eV": {"r²SCAN": 1.67, "PBEsol": 2.1, "RPBE": 1.68}, "barrier_of_the_host's_own_atom_eV": {"r²SCAN": 1.58, "PBEsol": 1.79, "RPBE": 1.52}, "vacancy's_formation_energy_with_no_guest_eV": {"r²SCAN": 2.52, "PBEsol": 2.88, "RPBE": 2.03}, "in_r²SCAN": {"with_no_vacancy": {"distance_from_the_site_Å": 0.4, "neighbours": {"B": {"count": 4, "shortest_Å": 2.44, "mean_Å": 2.62}, "N": {"count": 4, "shortest_Å": 2.19, "mean_Å": 2.33}, "Ti": {"count": 6, "shortest_Å": 2.95, "mean_Å": 3.19}}, "charge_e": 0.83, "volume_Å³": 7.4, "moment_μB": 0.0}, "at_the_start": {"neighbours": {"B": {"count": 4, "shortest_Å": 2.53, "mean_Å": 2.64}, "N": {"count": 5, "shortest_Å": 2.25, "mean_Å": 2.47}, "Ti": {"count": 6, "shortest_Å": 3.07, "mean_Å": 3.4}}, "charge_e": 0.85, "volume_Å³": 8.0, "moment_μB": 0.0, "atoms_near": "N -0.95 0.25 2.03; N -0.27 0.97 -2.03; N 0.03 -2.18 -0.92; B 0.95 0.25 -2.33; B 2.44 0.92 0.01; B 0.02 1.33 2.25; N 0.42 2.35 1.25; N 2.59 -0.10 0.98; B 1.49 2.38 0.21; B 2.42 0.55 -1.63; Ti -1.71 -1.43 2.11; Ti -1.06 -1.59 -2.54; Ti 1.94 -0.70 2.65; N -2.95 -1.72 0.46; Ti 1.87 -2.01 -2.22"}}}, {"hop": 3, "cell": 2, "between_sites_of": "Ti", "no_barrier": "The guest hardly rests at its start, as its path rises by under 0.05 eV, on the band or in the single points.", "no_binding": "The pair falls from its start with hardly any barrier, so that is no resting place.", "substitution_energy_eV": {"r²SCAN": 2.21, "PBEsol": 2.58, "RPBE": 2.21}, "barrier_of_the_host's_own_atom_eV": {"r²SCAN": 0.56, "PBEsol": 0.5, "RPBE": 0.58}, "vacancy's_formation_energy_with_no_guest_eV": {"r²SCAN": 2.94, "PBEsol": 3.47, "RPBE": 2.65}, "in_r²SCAN": {"with_no_vacancy": {"distance_from_the_site_Å": 0.3, "neighbours": {"B": {"count": 3, "shortest_Å": 2.41, "mean_Å": 2.56}, "N": {"count": 6, "shortest_Å": 2.19, "mean_Å": 2.39}, "Ti": {"count": 7, "shortest_Å": 2.77, "mean_Å": 3.0}}, "charge_e": 0.82, "volume_Å³": 6.5, "moment_μB": 0.0}, "at_the_start": {"neighbours": {"B": {"count": 3, "shortest_Å": 2.44, "mean_Å": 2.55}, "N": {"count": 5, "shortest_Å": 2.24, "mean_Å": 2.35}, "Ti": {"count": 6, "shortest_Å": 2.71, "mean_Å": 3.23}}, "charge_e": 0.84, "volume_Å³": 7.1, "moment_μB": 0.0, "cell's_moment_μB": 0.8, "atoms_near": "N 1.13 0.52 1.87; N -1.84 -1.04 0.76; N 0.33 0.08 -2.30; N 2.24 -0.92 -0.19; B 2.22 -0.12 1.02; N 0.71 2.33 -0.66; B -2.11 0.18 1.36; B -0.20 2.64 0.46; Ti 1.34 -1.44 -1.87; N 0.16 -2.70 -1.08; Ti -2.78 -0.24 -0.85; N -2.41 1.72 -1.30; Ti 2.17 2.21 0.97; Ti 1.57 1.68 -2.40; N -1.91 0.85 2.59; Ti -2.53 2.28 0.64"}}}, {"hop": 4, "cell": 3, "between_sites_of": "Ti", "no_barrier": "The guest hardly rests at its start, as its path rises by under 0.05 eV, on the band or in the single points.", "no_binding": "The pair falls from its start with hardly any barrier, so that is no resting place.", "substitution_energy_eV": {"r²SCAN": 3.22, "RPBE": 3.13}, "barrier_of_the_host's_own_atom_eV": {"r²SCAN": 1.06, "PBEsol": 1.11, "RPBE": 1.04}, "vacancy's_formation_energy_with_no_guest_eV": {"PBEsol": 3.96, "RPBE": 3.14}, "in_r²SCAN": {"with_no_vacancy": {"distance_from_the_site_Å": 0.2, "neighbours": {"B": {"count": 3, "shortest_Å": 2.43, "mean_Å": 2.61}, "N": {"count": 4, "shortest_Å": 2.12, "mean_Å": 2.19}, "Ti": {"count": 7, "shortest_Å": 2.86, "mean_Å": 3.05}}, "charge_e": 0.81, "volume_Å³": 6.6, "moment_μB": 0.0}, "at_the_start": {"neighbours": {"B": {"count": 2, "shortest_Å": 2.4, "mean_Å": 2.55}, "N": {"count": 4, "shortest_Å": 2.15, "mean_Å": 2.24}, "Ti": {"count": 5, "shortest_Å": 2.83, "mean_Å": 3.15}}, "charge_e": 0.83, "volume_Å³": 7.3, "moment_μB": 0.0}}}], "run_times": ["r²SCAN relaxations and elastic bands in our DFT code, for a hop into a vacancy, 4 runs (119 atoms): 24 to 37 s each on one H200.", "searches for lower electronic states, and single points in r²SCAN, PBEsol and RPBE, in our DFT code, 6 runs (119 to 120 atoms): 26 to 88 s each on one H200.", "a search for paths on the learned potential PET-MAD-S 1.6, 4 runs (119 atoms): 353 to 646 s each on 4 vCPUs (AMD EPYC, Intel Xeon).", "r²SCAN relaxations and elastic bands in our DFT code, for a hop into a vacancy, 4 runs (119 atoms): 25 to 37 s each on one H100.", "searches for lower electronic states, and single points in r²SCAN, PBEsol and RPBE, in our DFT code, 9 runs (119 to 120 atoms): 28 to 119 s each on one H100.", "r²SCAN relaxations in our DFT code, of a guest on the host's site, 4 runs (120 atoms): 119 to 205 s each on 8 vCPUs (AMD EPYC, Intel Xeon).", "r²SCAN relaxation of an element's crystal in our DFT code, 2 runs (1 to 2 atoms): 8 to 12 s each on 8 vCPUs (AMD EPYC).", "PBEsol relaxation of an element's crystal in our DFT code, 2 runs (1 to 2 atoms): 6 to 8 s each on 8 vCPUs (AMD EPYC).", "RPBE relaxation of an element's crystal in our DFT code, 2 runs (1 to 2 atoms): 7 to 8 s each on 8 vCPUs (AMD EPYC)."]}